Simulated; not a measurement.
{"formula": "Sr4BiSbO", "space_group": "I4mm", "property": "band gap under pressure", "method": {"name": "r²SCAN+rVV10, from cells of slightly less and more volume with the shape and atoms relaxed, at 0 K", "program": "dft", "known_error": "In our tests of r²SCAN on nine mostly stiff crystals without moments, the gap's dE/d ln V was on average 1.0 eV from the measured one and its dE/dP 7 meV per GPa, though a soft crystal's error per GPa can be many times that."}, "notes": ["The slopes leave out spin–orbit coupling, which can change them.", "The remaining notes are on the crystal's structure and ground state.", "Without spin–orbit coupling, the gap in r²SCAN+rVV10 of a compound of Pb, Bi or Po can be far wider than the real one, as it is in PbTe and Bi₂Te₃.", "With spin–orbit coupling a gap in r²SCAN+rVV10 is usually too narrow, so it needn't be nearer the real one than the gap without."], "values": {"gap_slope_with_pressure_meV_per_GPa": -46.7, "gap_slope_with_log_volume_eV": 1.91, "least_direct_gap_slope_with_log_volume_eV": 1.57, "hydrostatic_bulk_modulus_GPa": 40.9}, "structure": {"cell": {"a": 4.967, "c": 17.503}, "sites": [["Sr", "2a", 0, 0, 0], ["Sr", "2a", 0, 0, 0.3391], ["Sr", "4b", 0, 0.5, 0.1612], ["Bi", "2a", 0, 0, 0.8021], ["Sb", "2a", 0, 0, 0.5263], ["O", "2a", 0, 0, 0.1493]], "relaxed_in": "r²SCAN+rVV10", "starting_structure": "a calculated one, made by putting other elements into a structure from the Materials Project or the Crystallography Open Database and relaxing it with the learned potential PET-OMat"}, "ground_state": {"method": "r²SCAN+rVV10", "program": "dft", "energy_above_hull_meV_per_atom": 0, "band_gap_eV": 1.3, "band_gap_with_spin_orbit_eV": 0.93, "magnetic_order": "none"}, "notes_on_the_results": {"notes": ["With 2% less and more volume (steps of 0.02 in ln V), and the shape and atoms relaxed, the pressure changes by +0.86 and −0.78 GPa, which is a bulk modulus of 40.9 GPa. Each 1% of volume changes a by 0.26% and c by 0.47%.", "The r²SCAN+rVV10 gap changes by −39 meV when squeezed and by +37 meV when stretched, so dE/d ln V is 1.91 eV and dE/dP is −46.7 meV per GPa.", "The least direct gap changes by −32 meV when squeezed and by +31 meV when stretched, so its dE/d ln V is 1.57 eV and its dE/dP is −38.4 meV per GPa."]}, "run_times": {"this_property": ["r²SCAN+rVV10 relaxation in a fixed cell, 5 runs (7 atoms, 243 k-points): from 11 s (2 steps) to 14 s (3 steps) on 16 vCPUs (AMD EPYC), summing to 63 s.", "r²SCAN+rVV10 single point with band energies, 3 runs (7 atoms, 75 k-points, bands at 30 k-points): 14 to 16 s each on 4 vCPUs (AMD EPYC), summing to 45 s.", "Together these used 20 vCPU-minutes."]}}